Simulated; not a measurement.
{"formula": "Y6Mg3Zn", "space_group": "P2_1/m", "property": "orbital make-up of the electronic states", "method": {"name": "r²SCAN, with Löwdin's projections of the states", "program": "our DFT code", "known_error": "In our tests on 61 crystals, our DFT code and VASP agreed within 0.05 eV on a centre and 1 point on a share nine times in ten, but another choice of orbitals often changes a share by 10 to 60% of itself, and typically moves a centre by 0.1 eV, or by 0.3 for an early metal's d and 0.7 for a metal's p."}, "notes": ["Our DFT code projects the states on free atoms' orbitals, made orthogonal by Löwdin's method, and our own script averages over energy, so counts and shares are approximate.", "A shell's centre is the mean energy of the middle 80% of its filled states, over all its element's atoms, and its marks are the means around their 10% and 90% points. Its count includes its share of the bonds, so a formally empty shell has one too.", "In our tests against measurement (in arXiv:1505.05245 and arXiv:2007.11150), r²SCAN put the d states of Zn and Cd 1.6 to 3.2 eV too high.", "Energies are from the Fermi level, and states are counted down to −17 eV. A shell may have gaps between its marks, so its centre is a mean and needn't be a level. Weight in a distant band can pull a mark far out, and the centre too.", "Densities of states are of both spins, and are converged to about 5%, except beside narrow peaks and in dips. Those at the Fermi level are averaged over about 0.1 eV, so beside a steep edge they take in its tail.", "The rest of the states lies in shells that aren't named, such as most elements' outer s, or in no orbital, as between the atoms. Most metals' empty p shells aren't projected on, so their neighbours' counts and shares take in part of that weight.", "The d shell of Y is wide enough to take in part of the neighbours' states, so its weight in the filled states and at the Fermi level can be too high."], "caution": "The crystal's structure or ground state is in some doubt; see the notes after the results.", "values": {"filled_shells": {"Y 4d": {"electrons_per_atom": 2.3, "centre_eV": -1.1, "lower_mark_eV": -2.9, "upper_mark_eV": -0.2}, "Zn 3d": {"electrons_per_atom": 9.9, "centre_eV": -7.07, "lower_mark_eV": -7.1, "upper_mark_eV": -7.0}}, "states_at_the_fermi_level_per_eV_per_atom": 0.94, "mean_states_per_eV_per_atom_in_ranges_from_the_fermi_level": {"−1.5 to 0 eV": 0.9, "−0.3 to 0 eV": 0.98, "0 to 0.3 eV": 1.03, "0 to 1.5 eV": 0.92}, "shares_at_the_fermi_level_percent": {"Y 4d": 82, "the rest": 18}, "states_at_the_fermi_level_per_eV_per_atom_of_its_element": {"Y 4d": 1.29, "Zn 3d": 0.021}}, "structure": {"cell": {"a": 9.235, "b": 5.397, "c": 11.818, "beta": 109.2}, "sites": [["Y", "2e", 0.034, 0.25, 0.4145], ["Y", "2e", 0.2713, 0.25, 0.0051], ["Y", "2e", 0.3594, 0.25, 0.3351], ["Y", "2e", 0.4064, 0.25, 0.6381], ["Y", "2e", 0.6504, 0.25, 0.1821], ["Y", "2e", 0.8289, 0.25, 0.832], ["Mg", "2e", 0.1028, 0.25, 0.7195], ["Mg", "2e", 0.7303, 0.25, 0.5261], ["Mg", "2e", 0.9721, 0.25, 0.123], ["Zn", "2e", 0.5444, 0.25, 0.9043]], "relaxed_in": "r²SCAN", "starting_structure": "a calculated one from the Alexandria database"}, "ground_state": {"method": "r²SCAN", "program": "our DFT code", "energy_above_hull_meV_per_atom": 54, "magnetic_order": "ferromagnetic", "kind_of_order_is_decided_in_this_method": false}, "notes_on_the_results": {"notes": ["Within 1.5 eV of the Fermi level the density of states, per eV and atom and averaged over about 0.1 eV, is highest (1.08) at the upper end of that range. Within 1.5 eV of the Fermi level it is lowest (0.54) at the lower end of that range.", "The remaining notes are on the crystal's structure and ground state.", "The magnetic order is undecided, since the lowest states are too close to rank with confidence. DFT often gives a metal weak moments that the real one lacks, so this one's may not be real."]}, "run_times": {"this_property": ["Our DFT code, r²SCAN single point with density of states (20 atoms, 112 k-points, 576-point k-mesh for the density of states, spin-polarised): 8.4 min on 16 vCPUs (Intel Xeon)."]}}